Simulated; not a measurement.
{"formula": "C4O8N8Cl4", "space_group": "P2_1/c", "property": "Bader charges", "method": {"name": "r²SCAN+rVV10, with Bader's analysis of the density", "program": "our DFT code", "known_error": "In our tests on over 100 crystals, our DFT code's and VASP's mean charges of an element differed by 0.01 e in the median, and by about 0.3 e at most, in perchlorates, where our DFT code's match a calculation with all the electrons."}, "notes": ["Sites are numbered by element in the order of the structure's list, and are given only where an element's atoms differ by 0.05 e or more.", "A Bader charge is not an oxidation state: in a salt it's usually smaller, and in an alloy it also counts how the atoms share the space.", "Our own script averages the atoms' charges, and gives any maximum of the density on a bond between two like atoms of a non-metal or metalloid to those atoms."], "caution": "The crystal's structure or ground state is in some doubt; see the notes after the results.", "values": {"mean_charges_e": {"C": 0.86, "O": -0.42, "N": -0.04, "Cl": 0.07}, "charges_of_unlike_sites_e": {"C1": 1.18, "C2": 0.53, "N1": -0.43, "N2": -0.85, "N3": 0.57, "N4": 0.55, "Cl1": -0.06, "Cl2": 0.19}, "mean_basin_volumes_Å3": {"C": 5.6, "O": 15.5, "N": 9.5, "Cl": 27.0}}, "structure": {"cell": {"a": 7.729, "b": 7.004, "c": 13.313, "beta": 113.41}, "sites": [["C", "4e", 0.0307, 0.1991, 0.0842], ["C", "4e", 0.167, 0.7394, 0.4241], ["O", "4e", 0.1526, 0.0757, 0.4142], ["O", "4e", 0.1777, 0.5721, 0.7772], ["O", "4e", 0.2351, 0.6897, 0.1095], ["O", "4e", 0.4698, 0.6996, 0.0585], ["N", "4e", 0.0709, 0.0477, 0.0293], ["N", "4e", 0.1585, 0.1929, 0.6515], ["N", "4e", 0.166, 0.5643, 0.8646], ["N", "4e", 0.3055, 0.7141, 0.0441], ["Cl", "4e", 0.2543, 0.5591, 0.3702], ["Cl", "4e", 0.3836, 0.2629, 0.1723]], "relaxed_in": "r²SCAN+rVV10", "starting_structure": "a measured one from the Crystallography Open Database"}, "ground_state": {"method": "r²SCAN+rVV10", "program": "our DFT code", "energy_above_hull_meV_per_atom": 821, "magnetic_order": "none"}, "notes_on_the_results": {"notes": ["The remaining notes are on the crystal's structure and ground state.", "In our tests on crystals of molecules, so narrow a gap in r²SCAN+rVV10 was typically 25 to 40% narrower than HSE06's, which may itself be too narrow."]}, "run_times": {"this_property": ["Our DFT code, r²SCAN+rVV10 single point with Bader charges (48 atoms, 60 k-points): 41 s on 16 vCPUs (Intel Xeon)."]}}